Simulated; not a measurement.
{"material": "amorphous W₅₈Ni₂₈Si₁₄", "nominal_atomic_percent": {"Ni": 28.0, "Si": 14.0, "W": 58.0}, "how_its_cells_were_made": "The learned potential PET-MAD-S 1.6 cooled 6 melts of about 100 atoms (starting temperature 2800 to 3100 K) at 31 to 34 K/ps, with its pressure corrected to DFT's, to 45% of their starting temperature, and then to 300 K in a few ps. VASP, in r²SCAN at one k-point, without spin, then relaxed each glass's atoms and volume at 0 K. So fast a quench leaves more disorder than a real glass has, and the composition may really crystallise or unmix.", "cell": "Number 2 of 6. One cell's values scatter about the glass's.", "atoms_in_the_cell": {"Ni": 28, "Si": 14, "W": 58}, "structure": {"method": "A learned potential's quench, relaxed in r²SCAN by VASP.", "cubic_cell_side_angstrom": 11.209, "positions_angstrom": {"Ni": [[2.68, 0.52, 10.44], [4.73, 0.33, 7.57], [11.15, 8.0, 4.07], [7.96, 5.32, 2.75], [8.79, 8.18, 0.38], [7.83, 9.92, 2.0], [0.78, 5.6, 3.32], [4.53, 3.48, 1.42], [1.52, 3.13, 2.39], [8.44, 2.91, 1.93], [5.04, 8.58, 11.04], [2.56, 1.86, 6.38], [9.89, 10.07, 10.54], [4.22, 10.01, 3.41], [5.0, 5.95, 0.4], [8.86, 8.24, 3.36], [6.2, 0.12, 3.28], [10.03, 8.79, 6.29], [8.74, 3.5, 9.44], [7.97, 10.07, 4.67], [4.81, 4.67, 8.19], [1.16, 5.77, 8.77], [8.84, 6.6, 6.68], [3.48, 2.3, 8.67], [0.7, 10.22, 5.86], [8.59, 5.9, 8.98], [1.96, 8.04, 5.3], [6.96, 7.2, 10.26]], "Si": [[7.76, 8.71, 6.61], [7.1, 4.57, 4.75], [6.27, 8.98, 3.4], [5.54, 10.25, 1.35], [8.18, 1.03, 3.39], [10.47, 6.84, 8.09], [4.7, 2.58, 10.61], [10.5, 4.8, 9.69], [4.79, 6.82, 9.49], [2.7, 5.86, 4.55], [6.65, 4.25, 1.24], [10.26, 4.29, 2.43], [0.16, 0.8, 10.29], [9.3, 11.14, 5.99]], "W": [[2.16, 2.67, 0.05], [3.48, 3.4, 4.07], [5.29, 5.49, 3.08], [2.52, 7.22, 10.57], [6.86, 1.28, 5.77], [8.8, 8.52, 8.88], [1.04, 8.53, 7.87], [10.89, 9.33, 1.56], [8.77, 5.31, 0.28], [4.18, 7.72, 2.15], [4.43, 7.8, 4.96], [6.53, 1.47, 0.9], [1.5, 7.53, 1.87], [3.81, 1.08, 1.91], [3.18, 4.7, 10.01], [6.86, 7.31, 1.64], [4.88, 2.82, 6.52], [8.98, 1.96, 7.52], [2.4, 4.32, 6.99], [0.79, 2.93, 8.88], [7.45, 4.24, 7.2], [7.43, 11.04, 7.98], [1.83, 9.73, 3.44], [10.83, 7.36, 10.5], [3.37, 9.49, 9.16], [0.02, 1.56, 6.21], [4.9, 5.32, 5.77], [6.09, 2.74, 3.45], [1.12, 0.55, 1.53], [3.0, 9.82, 0.95], [3.27, 6.91, 7.38], [10.42, 10.81, 8.19], [6.45, 6.67, 7.56], [1.75, 1.04, 4.12], [6.4, 2.2, 8.7], [5.7, 9.98, 5.71], [2.94, 5.29, 1.82], [10.41, 10.55, 3.81], [1.11, 9.61, 10.35], [0.84, 5.14, 0.34], [7.35, 9.94, 10.66], [10.39, 4.26, 7.13], [3.12, 9.9, 6.37], [8.51, 1.19, 10.2], [1.78, 0.3, 8.06], [0.81, 3.65, 4.87], [7.12, 7.07, 4.73], [9.01, 3.03, 4.87], [0.52, 6.3, 6.05], [10.6, 2.85, 0.35], [5.15, 0.08, 10.16], [9.48, 0.43, 1.24], [9.61, 5.64, 4.61], [10.61, 1.91, 3.17], [10.12, 6.78, 2.0], [4.33, 0.91, 4.81], [5.83, 9.06, 8.47], [6.54, 4.67, 9.91]]}}, "density": {"method": "The volume that VASP's r²SCAN gave after the learned potential's quench.", "known_error": "Against 31 measured amorphous metals it was 3% high on average, and its root-mean-square error in a change was 9%.", "g_per_cm3": 15.0}, "resistivity": {"method": "Calculated by the Kubo–Greenwood formula, in r²SCAN without spin, by our plane-wave PAW DFT code, at 500 eV on a shifted 3×3×3 mesh. The formula's delta function is broadened to a half-width of 0.1 eV at 1/e of its height. The conductivity is averaged over the axes. The structure is VASP's relaxed one, with no thermal motion, so the temperature enters only by the Fermi function. Spin–orbit coupling, localisation beyond the cell, and a real sample's impurities, voids and surfaces are left out.", "known_error": "It narrowly missed our bar on 93 measured amorphous metals with under 40% of Mn, Fe and Co. It was about 10% low on average, and the root-mean-square error of the logarithm was 26% (32% among films), against 53% for one constant. By a split made afterwards, the 71 that are based on transition metals give 21% against 28%, with 83% of clearly different pairs in the right order, where our bar is 85%. All ten that measure over 300 µΩ cm came out at 0.4 to 0.7 of that. Only one of the 93 held nitrogen, and none was a boride or phosphide of an early transition metal.", "cautions": ["Some of these results are doubtful; see the notes after them."], "at_300_k_microohm_cm": 168.0, "at_other_broadenings_microohm_cm": {"0.05 eV": 177.0, "0.2 eV": 163.0, "0.4 eV": 154.0}, "notes_on_the_results": {"cautions": ["In this cell, the program found no broadening at which the conductivity is level at 300 K.", "Among the checked alloys that were calculated at 100 to 200 µΩ cm, one constant did as well as this method (22%), so a small difference from another such alloy may not be real."]}}, "density_of_states": {"method": "Our sums over the same levels, in r²SCAN without spin, by our plane-wave PAW DFT code, each broadened by exp(−x²/s²) with s = 0.15 eV, and counting both spins.", "known_error": "It wasn't checked against measurements. A measured Sommerfeld coefficient is larger than the bare one, by the electrons' coupling to vibrations and spins.", "at_the_fermi_level_per_ev_and_atom": 0.65}, "run_times": ["r²SCAN ground state and Kubo–Greenwood sums in our DFT code (100 atoms): 246 s on 16 vCPUs (AMD EPYC)."]}